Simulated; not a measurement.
{"material": "amorphous Mo₆₀W₄₀", "family": "amorphous metals", "design": {"base": "Mo", "second": "W", "second_percent": 40, "third": null, "third_percent": 0, "fourth": null, "fourth_percent": 0}, "nominal_atomic_percent": {"Mo": 60.0, "W": 40.0}, "method": "One cell of this glass, which learned potentials quenched from the melt and DFT then relaxed. One cell's values scatter about the glass's. So fast a quench leaves more disorder than a real glass has, and the composition may really crystallise or unmix. VASP then calculated the cells in r²SCAN at one k-point, without spin. A cell counts as relaxed if no force is over 0.15 eV/Å. For the moduli, our DFT code relaxed the atoms of this cell further, to a tolerance of 0.01 eV/Å, in r²SCAN at one k-point, at VASP's volume and with spin treated as in VASP. No atom moved by more than 0.02 Å. Our DFT code then relaxed the atoms again under each of six strains, at ±1%. A cell gives no moduli if an atom then moves by over 0.15 Å. One k-point is coarse for a metal, so a finer mesh could move the moduli either way. The moduli are Voigt's averages, an upper bound. Neighbours are counted within the mean of their solid-angle shells, and their means are over the atoms. The mean bond length is over all those pairs. The check against measurements used each kind of bond's median instead, and not this mean. The formation energy is from the elements' crystals and molecules, whose runs had their own cutoff and k-meshes, with no correction.", "check_against_measurements": {"summary": "Against measurements on amorphous metals, this method's mean error, and its root-mean-square error in a change, were: density 3% high and 9% (31 cases); Young's modulus 9% low and 17% (58 cases, and 2 with no value). Over amorphous materials of all sorts, they were 1% high and 2% for 50 bond lengths, and 1% high and 13% for 53 coordination numbers. No formation energy or thermal conductivity was compared. Magnetisations were compared almost only for alloys rich in Fe, Co and Ni. The spins start parallel, so a dilute alloy can keep a moment here and really be no ferromagnet, as Co₄₅Y₅₅ did, with 0.12 T. Moduli for which DFT relaxed the atoms under strain, as here, weren't compared with measurements. In those that were, a learned potential proposed how the atoms shift, which relaxes them less fully, and so gives stiffer values. So this record's method is probably further below measured moduli, on average, than that comparison shows.", "properties": {"density": {"bar": "missed, with an error in a change of 9%, against a bar of 5.5% and 80% for predicting no change", "least_change_taken_as_resolved": "10%"}, "Young's modulus": {"bar": "unchecked", "least_change_taken_as_resolved": "22%"}}}, "atoms_in_the_cell": {"Mo": 60, "W": 40}, "density_g_per_cm3": 13.385, "youngs_modulus_gpa": 168.774, "mean_coordination": 12.86, "mean_bond_length_angstrom": 2.906, "formation_energy_ev_per_atom": 0.378, "bulk_modulus_gpa": 256.559, "shear_modulus_gpa": 60.694, "failures": [], "structure_from_the_learned_potential": {"cubic_cell_side_angstrom": 11.755, "positions_angstrom": {"Mo": [[8.114, 0.209, 6.29], [3.361, 3.182, 5.65], [1.127, 7.428, 2.794], [8.2, 7.374, 2.118], [1.661, 1.884, 7.346], [3.598, 7.76, 1.86], [7.101, 5.541, 6.877], [3.383, 6.504, 10.968], [10.693, 7.072, 10.36], [8.683, 8.604, 11.296], [7.685, 10.887, 9.168], [1.995, 5.475, 1.369], [5.069, 2.43, 10.558], [5.452, 3.666, 7.622], [7.044, 2.662, 3.237], [5.443, 6.145, 9.179], [10.878, 8.735, 1.167], [5.795, 1.325, 5.682], [3.086, 4.13, 8.887], [8.909, 9.981, 2.271], [10.085, 11.255, 7.71], [2.412, 9.65, 4.071], [2.453, 6.776, 8.278], [11.513, 9.899, 10.706], [5.815, 0.867, 1.202], [0.881, 9.168, 8.338], [5.358, 10.66, 7.566], [4.145, 1.515, 7.864], [0.153, 0.351, 9.196], [6.123, 8.765, 2.762], [10.711, 4.756, 5.693], [7.062, 11.574, 3.555], [10.01, 4.541, 8.152], [0.731, 7.314, 5.578], [0.855, 5.397, 10.226], [6.529, 8.596, 9.689], [4.327, 9.668, 0.214], [4.021, 5.336, 3.286], [4.329, 10.804, 2.733], [1.792, 5.094, 4.528], [0.657, 11.269, 6.125], [11.128, 2.061, 2.464], [7.845, 6.034, 11.439], [10.16, 7.204, 3.779], [6.553, 7.095, 4.785], [1.471, 7.945, 11.455], [6.496, 5.443, 2.249], [5.193, 4.875, 11.435], [4.729, 3.316, 1.729], [11.385, 4.707, 3.208], [7.627, 9.056, 6.992], [3.353, 0.824, 0.818], [0.112, 3.789, 0.587], [8.562, 1.063, 1.826], [1.064, 4.492, 7.213], [4.056, 5.653, 6.392], [2.994, 9.113, 6.56], [10.125, 1.927, 11.577], [8.423, 5.06, 4.243], [5.561, 9.947, 5.14]], "W": [[5.237, 7.818, 7.174], [2.67, 11.138, 8.141], [11.431, 6.835, 7.881], [5.787, 4.145, 4.823], [3.258, 0.125, 5.547], [5.857, 7.515, 0.255], [9.226, 1.813, 8.942], [0.211, 2.948, 9.571], [10.69, 9.172, 6.195], [3.776, 8.803, 9.369], [10.935, 6.23, 0.969], [7.45, 1.141, 10.866], [10.996, 11.371, 1.572], [1.709, 10.044, 1.452], [8.023, 3.049, 6.453], [11.503, 9.616, 3.728], [2.619, 3.501, 11.518], [9.482, 2.547, 4.339], [4.957, 11.453, 10.155], [10.757, 2.032, 6.839], [2.052, 2.917, 2.509], [2.223, 10.645, 10.669], [9.209, 4.206, 1.815], [8.404, 9.341, 4.621], [9.246, 7.007, 6.306], [0.915, 1.084, 0.242], [2.584, 1.464, 9.91], [4.217, 1.618, 3.6], [7.414, 3.951, 9.38], [1.454, 0.245, 3.233], [9.452, 11.189, 11.111], [6.941, 10.354, 0.521], [8.416, 6.587, 8.894], [9.71, 4.407, 10.735], [6.627, 1.399, 8.303], [10.24, 0.029, 4.427], [3.752, 7.545, 4.564], [7.245, 3.349, 0.43], [9.602, 8.94, 8.747], [0.68, 2.322, 4.852]]}}, "structure_relaxed_by_dft": {"cubic_cell_side_angstrom": 11.76, "positions_angstrom": {"Mo": [[8.097, 0.261, 6.324], [3.329, 3.173, 5.619], [1.109, 7.422, 2.8], [8.134, 7.407, 2.094], [1.647, 1.865, 7.321], [3.721, 7.643, 1.853], [7.092, 5.62, 6.919], [3.382, 6.526, 10.931], [10.711, 7.069, 10.388], [8.712, 8.585, 11.284], [7.743, 10.883, 9.147], [2.016, 5.488, 1.4], [5.089, 2.367, 10.57], [5.422, 3.689, 7.672], [6.968, 2.734, 3.175], [5.456, 6.214, 9.15], [10.916, 8.732, 1.137], [5.808, 1.318, 5.628], [3.096, 4.15, 8.879], [8.899, 9.998, 2.245], [10.091, 11.23, 7.68], [2.384, 9.604, 4.048], [2.441, 6.764, 8.27], [11.529, 9.939, 10.644], [5.829, 0.806, 1.226], [0.904, 9.149, 8.349], [5.333, 10.623, 7.615], [4.12, 1.523, 7.767], [0.176, 0.363, 9.177], [6.076, 8.795, 2.78], [10.706, 4.732, 5.697], [7.107, 11.634, 3.617], [10.011, 4.514, 8.15], [0.746, 7.269, 5.515], [0.889, 5.413, 10.234], [6.582, 8.586, 9.586], [4.381, 9.799, 0.288], [4.029, 5.184, 3.29], [4.315, 10.856, 2.843], [1.778, 5.071, 4.506], [0.649, 11.313, 6.119], [11.077, 2.079, 2.455], [7.846, 6.065, 11.453], [10.067, 7.224, 3.768], [6.646, 7.154, 4.805], [1.411, 7.886, 11.565], [6.397, 5.499, 2.206], [5.195, 4.878, 11.423], [4.697, 3.257, 1.611], [11.345, 4.755, 3.215], [7.668, 9.079, 7.007], [3.356, 0.778, 0.839], [0.117, 3.804, 0.567], [8.558, 1.043, 1.871], [1.038, 4.468, 7.205], [3.984, 5.682, 6.374], [2.957, 9.011, 6.585], [10.106, 1.914, 11.592], [8.362, 5.071, 4.266], [5.682, 9.963, 5.184]], "W": [[5.239, 7.874, 7.101], [2.713, 11.109, 8.165], [11.472, 6.789, 7.865], [5.805, 4.188, 4.935], [3.279, 0.038, 5.543], [5.786, 7.58, 0.134], [9.232, 1.802, 8.951], [0.223, 2.949, 9.551], [10.754, 9.154, 6.192], [3.809, 8.766, 9.476], [10.894, 6.194, 0.997], [7.476, 1.122, 10.899], [11.068, 11.381, 1.566], [1.746, 10.039, 1.472], [7.987, 3.06, 6.511], [11.458, 9.601, 3.709], [2.642, 3.532, 11.495], [9.4, 2.532, 4.367], [5.013, 11.515, 10.147], [10.725, 2.04, 6.833], [1.991, 2.908, 2.522], [2.228, 10.589, 10.697], [9.163, 4.203, 1.851], [8.421, 9.343, 4.603], [9.273, 7.004, 6.329], [0.928, 1.105, 0.211], [2.621, 1.456, 9.912], [4.15, 1.689, 3.602], [7.419, 3.945, 9.385], [1.423, 0.257, 3.262], [9.448, 11.156, 11.161], [6.97, 10.31, 0.492], [8.449, 6.585, 8.907], [9.682, 4.383, 10.758], [6.605, 1.378, 8.316], [10.218, 0.031, 4.408], [3.745, 7.499, 4.488], [7.234, 3.366, 0.404], [9.702, 8.903, 8.732], [0.581, 2.352, 4.831]]}}, "run_times": ["melt and quench on the learned potential PET-MAD-S 1.6, 6 runs (100 atoms): 7,146 to 12,755 s each on 4 vCPUs (AMD EPYC, Intel Xeon).", "tight r²SCAN relaxation in our DFT code, 4 runs (100 atoms): 29 to 71 s each on 16 vCPUs (AMD EPYC, Intel Xeon).", "r²SCAN relaxations in our DFT code at a strain of each sign, 16 runs (100 atoms): 55 to 209 s each on 16 vCPUs (AMD EPYC, Intel Xeon)."]}